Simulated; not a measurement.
{"formula": "Cu2HfSe3", "space_group": "C2/m", "property": "point defect", "of": {"defect": "Cu on Hf's site"}, "method": {"name": "r²SCAN supercell at one k-point, searched from several starting structures in PBEsol, corrected for its size, and set against HSE06's band edges", "program": "VASP 6.6.1, with our DFT code for the band edges and the permittivity, and pydefect 0.10.1 for the correction"}, "notes": ["Charges from +1 to −3 were calculated, in a supercell of 48 atoms whose images lie 10.3 Å apart. There, at one mean-value k-point, away from Γ, VASP relaxed 18 defect structures with PBEsol, and then, with r²SCAN, the best at each charge that the defect held. A relaxation stops, often at its first step in the second functional, once it is predicted to gain under 4 meV more in the first or 8 meV in the second, and that gain is counted. One that runs out of steps may have up to 50 meV left. The size correction (after Kumagai and Oba) uses a static permittivity of 10 to 22 by axis.", "Each charge's spin was chosen at a k-point that splits degenerate levels, and in PBEsol unless another came close there, so a higher one may be the true one. Only the nearest neighbours are listed, so longer bonds may be left out.", "The remaining notes are on the crystal's structure and ground state.", "r²SCAN puts Cu's and Ag's filled d levels too high, so such a compound's gap is typically 0.6 to 1.1 eV too narrow, and can close."], "caution": "Some of these results are doubtful; see the notes after them.", "values": {"host_band_gap_eV": 1.27, "stable_charges": null, "transition_levels": [{"charges": "0/-1", "above_valence_band_eV": null, "below_conduction_band_eV": null}, {"charges": "-1/-2", "above_valence_band_eV": null, "below_conduction_band_eV": null}], "formation_energy_with_fermi_level_at_valence_band_top_eV": {"0": null, "-1": null, "-2": 2.29, "-3": 3.65}, "formation_energy_with_fermi_level_in_mid_gap_eV": null, "growth_for_these_energies": {"favours_the_defect": "most", "chemical_potentials_from_elements_at_0_K_eV": {"Cu": 0.0, "Hf": -3.72}, "in_equilibrium_with": ["solid Cu₃Se₂ from the Materials Project", "solid HfSe₂ from the Materials Project"]}, "opposite_growth": {"chemical_potentials_from_elements_at_0_K_eV": {"Cu": 0.0, "Hf": -3.7}, "in_equilibrium_with": ["elemental Cu", "solid HfSe₂ from the Materials Project"], "adds_to_formation_energy_eV": 0.01}, "unpaired_electrons": {"-1": null, "-2": 1}}, "structure": {"cell": {"a": 19.151, "b": 3.855, "c": 6.842, "beta": 96.83}, "sites": [["Cu", "4i", 0.045, 0, 0.1596], ["Cu", "4i", 0.2906, 0, 0.5587], ["Hf", "4i", 0.3524, 0, 0.9525], ["Se", "4i", 0.0848, 0, 0.8328], ["Se", "4i", 0.2459, 0, 0.2153], ["Se", "4i", 0.4161, 0, 0.6451]], "relaxed_in": "r²SCAN", "starting_structure": "a calculated one, made by putting other elements into a structure from the Materials Project or the Crystallography Open Database and relaxing it with the learned potential PET-OMat"}, "ground_state": {"method": "r²SCAN", "program": "our DFT code", "energy_above_hull_meV_per_atom": 0, "magnetic_order": "none"}, "notes_on_the_results": {"notes": ["Aligned by the mean electrostatic potential, HSE06's valence-band top lies 0.42 eV below r²SCAN's, and its conduction-band bottom 0.10 eV above r²SCAN's, whose gap is 0.75 eV with the supercell's settings. These values leave out spin–orbit coupling, which narrows the ground state's gap by 0.04 eV. Unless it is said below, a deep level stays put while those edges move, so its depth changes by that edge's shift.", "The level (0/−1) isn't given: a further hole may well be held like the one before it, but this method can't show how deeply. It isn't known whether the defect can turn positive.", "At a charge of −2, with one unpaired electron and 63% of the atoms' spin on one Se and three Cu, it has 3 Se at 2.36 to 2.40 Å and 3 Cu at 2.45 to 2.76 Å, where Hf had 6 Se at 2.55 to 2.87 Å and 3 Cu at 2.81 to 2.92 Å (of which 3 Se are now 3.50 to 3.66 Å away), and lies 0.9 Å off the site. At a charge of −1, with two unpaired electrons and 53% of the atoms' spin on one Se and three Cu, it has 4 Se at 2.39 to 2.95 Å and 3 Cu at 2.69 to 2.88 Å, where Hf had 6 Se at 2.55 to 2.87 Å and 3 Cu at 2.81 to 2.92 Å (of which 2 Se are now 3.27 to 3.40 Å away), and lies 0.5 Å off the site.", "The following capture's numbers are only for information, and aren't settled, since the energy of one of its two charges isn't. At a charge of −2 the defect can capture a hole from the valence-band top, which frees 0.70 eV. The atoms then move, by 5.3 amu^½ Å in mass-weighted distance, and give 0.06 eV to phonons, so the emission peaks at 0.64 eV. Of that relaxation, 0.05 eV is the correction for the cell's size, mostly for the ions' polarisation beyond it. The motion and its forces are only those within the cell. They relax too little within the cell for the phonons' energy to be told from noise, but by a classical estimate the band is 0.13 eV wide at half its height at 300 K. As it came, that energy is 26 meV, for a Huang–Rhys factor of 2.5, which is only for information. The two states' parabolas cross 1.6 eV up, which is the classical barrier to capture without light. Any error in HSE06's gap passes into these energies. This isn't the light of a transition within Cu's own d or f shells, which wasn't calculated. With so little relaxation the barrier can't be told from noise either. In our tests in GaN, this method's emission peaks were 0.15 to 0.9 eV too low.", "Where Cu has a partly filled d or f shell, its levels are less sure, since r²SCAN misplaces such a shell. The spin isn't settled, since with no unpaired electrons the charge of −1 lies only about 0.02 eV higher than with two.", "This method gives each carrier all of its band edge's move from r²SCAN to HSE06, or none of it, though a carrier may really take a part. Carriers that several atoms near the defect share are given none, which may leave the calculated state too low at a charge of +1, −1 and −2. Carriers in a wide orbital are given all of it, which raises the calculated state by 0.8 eV at a charge of +1, and may be too much. So the energy at a charge of +1 or −1 turns on that, and isn't settled. That leaves the list of stable charges, the formation energy in mid-gap and the levels (0/−1) and (−1/−2) unsettled.", "These further numbers aren't settled. By r²SCAN's own states, at +1, 0, −1, −2 and −3, (0/−1) lies 0.38 eV inside the valence band. A carrier in a wide orbital is counted from its band edge there, and moves with it from r²SCAN to HSE06. The energy of a hole in a wide orbital depends on the cell. At its one k-point, the perfect crystal's highest filled level lies 0.19 eV below the valence-band top. At a charge of −2 the search for a trapped hole found one that is bound by 1.22 eV, but only 20% of it lies on its leading atom.", "The closed shell at a charge of −3 didn't come out stable, but may be, since in r²SCAN the size correction and the valence-band top's move to HSE06's come to over two thirds of its level's height.", "These numbers aren't settled, and are only for information. The charges that came out stable are 0, −1 and −2. With the Fermi level at the valence-band top, the formation energy came out at 1.79 eV at a charge of +1, 1.55 eV or less at 0 and 1.59 eV at −1. A bound isn't a run's energy, but that of the next charge with a weakly bound carrier added. Counted from the valence-band top, the runs put the level (−1/−2) at 0.70 eV. In mid-gap the formation energy came out at 0.96 eV.", "With the Fermi level less than 0.12 eV below the conduction-band bottom its energy is below zero, so it would form until it had pushed the Fermi level back."], "on_the_method": {"known_error": "This sort of defect wasn't checked systematically, but donors' levels deeper than 0.1 eV were 0.4 eV from measured ones on average, and anion vacancies' 0.6 eV; formation energies were 0.5 eV off for Schottky and Frenkel pairs, nearly all in halides, and a like calculation of neutral oxygen vacancies was 0.8 eV off."}}, "run_times": {"this_property": ["Our DFT code, r²SCAN single point (12 atoms, 36 k-points): 31 s on 4 vCPUs (Intel Xeon).", "Our DFT code, HSE06 single point with band energies (12 atoms, 64 k-points, bands at 3 k-points): 5.1 min on 16 vCPUs (Intel Xeon).", "Our DFT code, r²SCAN single point with band energies (12 atoms, 100 k-points, bands at 4 k-points): 23 s on 4 vCPUs (Intel Xeon).", "Our DFT code, r²SCAN DFPT Γ-point phonons, permittivity and Born charges with their ground state (12 atoms, 135 k-points, 600-point k-mesh for the density and further k-points of its own for the field's response): 11 min on 16 vCPUs (Intel Xeon).", "pydefect, finite-size charge corrections, 28 runs: 1 to 4 s each on 4 vCPUs (AMD EPYC), summing to 68 s.", "Its runs, timed or not, include those on the perfect crystal, and any on an element, but not those behind its hull of competing phases."]}}